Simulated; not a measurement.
{"formula": "ZrTiMoPt", "space_group": "F-43m", "property": "relaxed structure and formation energy", "method": {"name": "r²SCAN", "program": "dft", "known_error": "On alloys and other crystals with few anions or none in our tests, it missed measured formation enthalpies by 0.05 eV per atom and volumes by 1.5% on average. Its competing phases and elements may have used any of our builds. Put on one zero, their energies agreed within 0.13 meV per atom in nine of ten, but about one magnetic run in fifty ended in another state."}, "notes": ["A learned potential took the relaxation's first steps, and DFT finished it. No distortion of lower symmetry was looked for, except any that an order of spins or orbitals brings, so the crystal may be unstable against one.", "The values with spin–orbit coupling rest on a further run, with no atom moved. All the others leave it out.", "The hull is built from a list of measured and predicted phases of these elements, in the same method. Most of those were relaxed by a learned potential and then loosely by DFT, which in a few left the potential's cell as it was.", "In our tests the cohesive energies of 22 transition metals missed by 0.4 eV per atom on average, and a compound carries its elements' errors in proportion.", "The states at the Fermi level are averaged over about 0.1 eV.", "Our list of phases has no other structure of this formula, so none was compared."], "values": {"formation_energy_eV_per_atom": -0.604, "energy_above_hull_meV_per_atom": 88, "cohesive_energy_eV_per_atom": 6.02, "band_gap_eV": 0.0, "states_at_fermi_level_per_eV_per_atom": 0.43, "unenhanced_sommerfeld_coefficient_mJ_per_K2_per_mol_of_atoms": 1.01, "density_g_per_cm3": 10.61, "volume_Å3_per_atom": 16.83, "magnetic_order": "none", "formation_energy_with_spin_orbit_eV_per_atom": -0.605, "band_gap_with_spin_orbit_eV": 0.0, "states_at_fermi_level_with_spin_orbit_per_eV_per_atom": 0.39, "dimensions_of_bonding": 3, "is_polar": false, "nearest_neighbours_Å": {"Ti–Mo": 2.8, "Zr–Mo": 2.8, "Zr–Pt": 2.8}, "neighbours": {"Zr": "4 Mo at 2.80 Å, 4 Pt at 2.80 Å and 6 Ti at 3.23 Å", "Ti": "4 Mo at 2.80 Å, 4 Pt at 2.80 Å and 6 Zr at 3.23 Å", "Mo": "4 Zr at 2.80 Å, 4 Ti at 2.80 Å and 6 Pt at 3.23 Å", "Pt": "4 Zr at 2.80 Å, 4 Ti at 2.80 Å and 6 Mo at 3.23 Å"}, "lowest_mixture_of_other_formulas": [{"formula": "Zr3Ti2Pt3", "space_group": "P6_3/mcm", "share_of_atoms": 0.667, "formation_energy_eV_per_atom": -0.966, "structure_is_by_analogy": true}, {"formula": "TiMo4", "space_group": "R-3m", "share_of_atoms": 0.208, "formation_energy_eV_per_atom": -0.137, "structure_is_from": "OQMD"}, {"formula": "TiMo2", "space_group": "I4/mmm", "share_of_atoms": 0.125, "formation_energy_eV_per_atom": -0.147, "structure_is_from": "OQMD"}], "energy_above_that_mixture_meV_per_atom": 88}, "structure": {"cell": {"a": 6.458}, "sites": [["Zr", "4a", 0, 0, 0], ["Ti", "4b", 0.5, 0.5, 0.5], ["Mo", "4c", 0.25, 0.25, 0.25], ["Pt", "4d", 0.75, 0.75, 0.75]], "relaxed_in": "r²SCAN", "before_relaxation": {"source": "a calculated one from the Alexandria database", "space_group": "F-43m", "cell": {"a": 6.491}, "sites": [["Zr", "4a", 0, 0, 0], ["Ti", "4b", 0.5, 0.5, 0.5], ["Mo", "4c", 0.25, 0.25, 0.25], ["Pt", "4d", 0.75, 0.75, 0.75]]}}, "notes_on_the_results": {"notes": ["The formation energy is relative to ω-Zr (lower in r²SCAN than its usual form), ω-Ti (lower in r²SCAN than its usual form), bcc Mo and fcc Pt.", "No lower state came from starting with parallel or opposed spins."]}, "run_times": {"relaxation_and_ground_state": ["The learned potential PET-MAD, first guess at the structure, which DFT may not use (4 atoms): 15 s on 4 vCPUs (Intel Xeon).", "r²SCAN single point, 7 runs: from 5 s (4 atoms, 5×5×5 k-mesh, spin-polarised) to 17 s (8 atoms, 256 k-points, spin-polarised, light settings) on 4 vCPUs, summing to 69 s.", "r²SCAN relaxation, 2 runs (4 atoms, 4 steps): 6 s (8×8×8 k-mesh) and 14 s (15×15×15 k-mesh) on 4 vCPUs (AMD EPYC).", "r²SCAN single point with band energies (4 atoms, 9×9×9 k-mesh, bands at 132 k-points): 9 s on 4 vCPUs (AMD EPYC).", "r²SCAN single point with density of states (4 atoms, 13×13×13 k-mesh): 11 s on 4 vCPUs (AMD EPYC).", "r²SCAN+SOC single point with density of states (4 atoms, 13×13×13 k-mesh): 15 s on 16 vCPUs (Intel Xeon).", "Together these used 12 vCPU-minutes."]}}